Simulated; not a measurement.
{"series": "A free film of monoclinic (P2₁/c) Hf0.5Zr0.5O2 with (110) faces, 8 layers of cations thick, at its crystal's own lattice, with n × (HF taken up) on each face of the cell", "what_changes": "the number n", "about": "These values are gathered from the members' own records, and the series may have further members that aren't given here. A pair of members is compared in the methods that have both. The methods disagree on it if two put it in opposite orders, each by more than any stated margin, and it's otherwise too close to tell if one is within that margin. Signs are counted likewise. A percentage is null where the mean size is within the margin. Agreement between methods doesn't show that they're right.", "quantities": [{"quantity": "the mean surface energy of its two faces, against free HF at 0 K, in J/m²", "methods_and_checks": ["Single points, in VASP unless another code is named, on r²SCAN+rVV10 structures that the learned potential PET-MAD searched, at 0 K with static nuclei. One-shot HSE06 is HSE06's energy and levels on r²SCAN+rVV10's orbitals, without self-consistency. It hasn't been checked against measurements. A search with twice the effort, from another seed, found a lower form, by over 0.02 J/m², in 3 of 34 films with an ending or moved ions that keep their phase. The largest gain was 0.09 J/m², or 8% of their mean surface energy. The records give the forms so found, but a film with no such start may have missed as much."], "members": [{"member": "n = 1", "r²SCAN+rVV10": 0.728, "r²SCAN": 0.534, "PBEsol": 0.489, "LDA": 0.579, "one-shot HSE06": 0.453}, {"member": "n = 3", "r²SCAN+rVV10": -0.879, "r²SCAN": -0.973, "PBEsol": -0.899, "LDA": -1.106, "one-shot HSE06": -0.863}], "agreement": {"margin": 0.02, "all methods": {"on_each_member's_sign": {"agree": 2, "disagree": 0}, "on_each_pair's_order": {"agree": 1, "disagree": 0}}, "r²SCAN against r²SCAN+rVV10": {"on_each_member's_sign": {"agree": 2, "disagree": 0}, "on_each_pair's_order": {"agree": 1, "disagree": 0}, "mean_difference": -0.144, "mean_absolute_difference_as_percent_of_the_mean_size": 17.9, "mean_absolute_difference_in_changes_between_members_as_percent_of_their_mean_size": 6.2}, "PBEsol against r²SCAN+rVV10": {"on_each_member's_sign": {"agree": 2, "disagree": 0}, "on_each_pair's_order": {"agree": 1, "disagree": 0}, "mean_difference": -0.13, "mean_absolute_difference_as_percent_of_the_mean_size": 16.1, "mean_absolute_difference_in_changes_between_members_as_percent_of_their_mean_size": 13.6}, "LDA against r²SCAN+rVV10": {"on_each_member's_sign": {"agree": 2, "disagree": 0}, "on_each_pair's_order": {"agree": 1, "disagree": 0}, "mean_difference": -0.188, "mean_absolute_difference_as_percent_of_the_mean_size": 23.4, "mean_absolute_difference_in_changes_between_members_as_percent_of_their_mean_size": 4.9}, "one-shot HSE06 against r²SCAN+rVV10": {"on_each_member's_sign": {"agree": 2, "disagree": 0}, "on_each_pair's_order": {"agree": 1, "disagree": 0}, "mean_difference": -0.129, "mean_absolute_difference_as_percent_of_the_mean_size": 18.1, "mean_absolute_difference_in_changes_between_members_as_percent_of_their_mean_size": 18.1}}}, {"quantity": "the film's energy over the compound's usual crystal, against free HF at 0 K, in meV per cation", "methods_and_checks": ["Single points, in VASP unless another code is named, on r²SCAN+rVV10 structures that the learned potential PET-MAD searched, at 0 K with static nuclei. One-shot HSE06 is HSE06's energy and levels on r²SCAN+rVV10's orbitals, without self-consistency. It hasn't been checked against measurements. A search with twice the effort, from another seed, found a lower form, by over 0.02 J/m², in 3 of 34 films with an ending or moved ions that keep their phase. The largest gain was 0.09 J/m², or 8% of their mean surface energy. The records give the forms so found, but a film with no such start may have missed as much."], "members": [{"member": "n = 1", "r²SCAN+rVV10": 217.3, "r²SCAN": 159.4, "PBEsol": 145.7, "LDA": 172.7, "one-shot HSE06": 135.0}, {"member": "n = 3", "r²SCAN+rVV10": -261.6, "r²SCAN": -289.5, "PBEsol": -267.9, "LDA": -329.5, "one-shot HSE06": -257.1}], "agreement": {"margin": 3.0, "all methods": {"on_each_member's_sign": {"agree": 2, "disagree": 0}, "on_each_pair's_order": {"agree": 1, "disagree": 0}}, "r²SCAN against r²SCAN+rVV10": {"on_each_member's_sign": {"agree": 2, "disagree": 0}, "on_each_pair's_order": {"agree": 1, "disagree": 0}, "mean_difference": -42.9, "mean_absolute_difference_as_percent_of_the_mean_size": 17.9, "mean_absolute_difference_in_changes_between_members_as_percent_of_their_mean_size": 6.3}, "PBEsol against r²SCAN+rVV10": {"on_each_member's_sign": {"agree": 2, "disagree": 0}, "on_each_pair's_order": {"agree": 1, "disagree": 0}, "mean_difference": -38.9, "mean_absolute_difference_as_percent_of_the_mean_size": 16.3, "mean_absolute_difference_in_changes_between_members_as_percent_of_their_mean_size": 13.6}, "LDA against r²SCAN+rVV10": {"on_each_member's_sign": {"agree": 2, "disagree": 0}, "on_each_pair's_order": {"agree": 1, "disagree": 0}, "mean_difference": -56.2, "mean_absolute_difference_as_percent_of_the_mean_size": 23.5, "mean_absolute_difference_in_changes_between_members_as_percent_of_their_mean_size": 4.9}, "one-shot HSE06 against r²SCAN+rVV10": {"on_each_member's_sign": {"agree": 2, "disagree": 0}, "on_each_pair's_order": {"agree": 1, "disagree": 0}, "mean_difference": -38.9, "mean_absolute_difference_as_percent_of_the_mean_size": 18.1, "mean_absolute_difference_in_changes_between_members_as_percent_of_their_mean_size": 18.1}}}, {"quantity": "the film's gap, in eV", "methods_and_checks": ["Single points, in VASP unless another code is named, on r²SCAN+rVV10 structures that the learned potential PET-MAD searched, at 0 K with static nuclei. One-shot HSE06 is HSE06's energy and levels on r²SCAN+rVV10's orbitals, without self-consistency. The crystals' ionisation energies in HSE06, one-shot or self-consistent, against 9 from photoemission on oxides and GaN: 7% off on average (our mark is 10%), and 3 are too large in size; the changes between them are 71% off (mark 50%), and 24 of 27 go the right way. This missed our marks. A search with twice the effort, from another seed, found a lower form, by over 0.02 J/m², in 3 of 34 films with an ending or moved ions that keep their phase. The largest gain was 0.09 J/m², or 8% of their mean surface energy. The records give the forms so found, but a film with no such start may have missed as much. With hydrogen on the faces, the levels depend on which of several nearly tied arrangements is lowest. In 33 of our first 94 watered films with several forms, those within 0.1 eV of each other differed by over 0.5 eV in the vacuum's step, and by up to 1.9 eV, or 30% of an ionisation energy. One-shot gaps are wider than self-consistent ones by 10% in TiO2, 32% in CeO2, and within 5% of them in our other compounds that had both."], "members": [{"member": "n = 1", "r²SCAN+rVV10": 4.37, "one-shot HSE06": 5.58}, {"member": "n = 3", "r²SCAN+rVV10": 4.5, "one-shot HSE06": 5.69}], "agreement": {"margin": 0.05, "one-shot HSE06 against r²SCAN+rVV10": {"on_each_member's_sign": {"agree": 2, "disagree": 0}, "on_each_pair's_order": {"agree": 1, "disagree": 0}, "mean_difference": 1.2, "mean_absolute_difference_as_percent_of_the_mean_size": 27.1, "mean_absolute_difference_in_changes_between_members_as_percent_of_their_mean_size": 15.4}}}, {"quantity": "the crystal's ionisation energy through the film's faces, as their mean, in eV", "methods_and_checks": ["Single points, in VASP unless another code is named, on r²SCAN+rVV10 structures that the learned potential PET-MAD searched, at 0 K with static nuclei. One-shot HSE06 is HSE06's energy and levels on r²SCAN+rVV10's orbitals, without self-consistency. The crystals' ionisation energies in HSE06, one-shot or self-consistent, against 9 from photoemission on oxides and GaN: 7% off on average (our mark is 10%), and 3 are too large in size; the changes between them are 71% off (mark 50%), and 24 of 27 go the right way. This missed our marks. A search with twice the effort, from another seed, found a lower form, by over 0.02 J/m², in 3 of 34 films with an ending or moved ions that keep their phase. The largest gain was 0.09 J/m², or 8% of their mean surface energy. The records give the forms so found, but a film with no such start may have missed as much. With hydrogen on the faces, the levels depend on which of several nearly tied arrangements is lowest. In 33 of our first 94 watered films with several forms, those within 0.1 eV of each other differed by over 0.5 eV in the vacuum's step, and by up to 1.9 eV, or 30% of an ionisation energy. One-shot gaps are wider than self-consistent ones by 10% in TiO2, 32% in CeO2, and within 5% of them in our other compounds that had both."], "members": [{"member": "n = 1", "r²SCAN+rVV10": 7.7, "one-shot HSE06": 8.43}, {"member": "n = 3", "r²SCAN+rVV10": 8.02, "one-shot HSE06": 8.75}], "agreement": {"margin": 0.05, "one-shot HSE06 against r²SCAN+rVV10": {"on_each_member's_sign": {"agree": 2, "disagree": 0}, "on_each_pair's_order": {"agree": 1, "disagree": 0}, "mean_difference": 0.73, "mean_absolute_difference_as_percent_of_the_mean_size": 9.3, "mean_absolute_difference_in_changes_between_members_as_percent_of_their_mean_size": 0.0}}}, {"quantity": "the energy of the change from the bare film, against free HF at 0 K, in eV for each (HF taken up)", "methods_and_checks": ["Single points, in VASP unless another code is named, on r²SCAN+rVV10 structures that the learned potential PET-MAD searched, at 0 K with static nuclei. One-shot HSE06 is HSE06's energy and levels on r²SCAN+rVV10's orbitals, without self-consistency. It hasn't been checked against measurements. A search with twice the effort, from another seed, found a lower form, by over 0.02 J/m², in 3 of 34 films with an ending or moved ions that keep their phase. The largest gain was 0.09 J/m², or 8% of their mean surface energy. The records give the forms so found, but a film with no such start may have missed as much."], "members": [{"member": "n = 1", "r²SCAN+rVV10": -2.566, "r²SCAN": -2.484, "PBEsol": -2.293, "LDA": -2.529, "one-shot HSE06": -2.362}, {"member": "n = 3", "r²SCAN+rVV10": -2.132, "r²SCAN": -2.025, "PBEsol": -1.867, "LDA": -2.182, "one-shot HSE06": -1.833}], "agreement": {"margin": 0.03, "all methods": {"on_each_member's_sign": {"agree": 2, "disagree": 0}, "on_each_pair's_order": {"agree": 1, "disagree": 0}}, "r²SCAN against r²SCAN+rVV10": {"on_each_member's_sign": {"agree": 2, "disagree": 0}, "on_each_pair's_order": {"agree": 1, "disagree": 0}, "mean_difference": 0.0945, "mean_absolute_difference_as_percent_of_the_mean_size": 4.0, "mean_absolute_difference_in_changes_between_members_as_percent_of_their_mean_size": 5.8}, "PBEsol against r²SCAN+rVV10": {"on_each_member's_sign": {"agree": 2, "disagree": 0}, "on_each_pair's_order": {"agree": 1, "disagree": 0}, "mean_difference": 0.269, "mean_absolute_difference_as_percent_of_the_mean_size": 11.5, "mean_absolute_difference_in_changes_between_members_as_percent_of_their_mean_size": 1.8}, "LDA against r²SCAN+rVV10": {"on_each_member's_sign": {"agree": 2, "disagree": 0}, "on_each_pair's_order": {"agree": 1, "disagree": 0}, "mean_difference": -0.0065, "mean_absolute_difference_as_percent_of_the_mean_size": 1.9, "mean_absolute_difference_in_changes_between_members_as_percent_of_their_mean_size": 20.0}, "one-shot HSE06 against r²SCAN+rVV10": {"on_each_member's_sign": {"agree": 2, "disagree": 0}, "on_each_pair's_order": {"agree": 1, "disagree": 0}, "mean_difference": 0.251, "mean_absolute_difference_as_percent_of_the_mean_size": 10.7, "mean_absolute_difference_in_changes_between_members_as_percent_of_their_mean_size": 21.9}}}, {"quantity": "the mean surface stress, in N/m", "methods_and_checks": ["Single points, in VASP unless another code is named, on r²SCAN+rVV10 structures that the learned potential PET-MAD searched, at 0 K with static nuclei. One-shot HSE06 is HSE06's energy and levels on r²SCAN+rVV10's orbitals, without self-consistency. It hasn't been checked against measurements. A search with twice the effort, from another seed, found a lower form, by over 0.02 J/m², in 3 of 34 films with an ending or moved ions that keep their phase. The largest gain was 0.09 J/m², or 8% of their mean surface energy. The records give the forms so found, but a film with no such start may have missed as much."], "members": [{"member": "n = 1", "r²SCAN+rVV10": -0.35}, {"member": "n = 3", "r²SCAN+rVV10": 0.32}]}]}